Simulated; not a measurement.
{"formula": "Ga2Se2S", "space_group": "Cc", "property": "Seebeck coefficient against doping and temperature", "of": {"carriers": "holes"}, "method": {"name": "Boltzmann equation at a constant relaxation time, on r²SCAN's bands with spin–orbit coupling", "program": "The DFT code and BoltzTraP2 26.3.1", "known_error": "In our only tests with gaps over 1 eV in r²SCAN, on three oxides and TiCoSb, whose gaps reach 2.2 eV, it fell short of all 14 measured coefficients, typically by a third."}, "notes": ["BoltzTraP2 interpolated the bands from 212 k-points that symmetry leaves distinct, and misses further points near the edges by about 1 meV.", "Each mass is that of one parabolic band with as many holes and the same conductivity or Seebeck coefficient.", "The values without an axis are for grains of all orientations side by side. In so low a symmetry the axes are the conductivity's principal ones, which are found anew at each doping and temperature.", "While one sign of carrier conducts, the coefficient depends on how the relaxation time changes with energy, and not on its length. The second set of values has scattering in proportion to the density of states, which in doped crystals missed measurements by more, nearly always falling short, and sometimes had the wrong sign.", "The highest power factor is sought among the dopings of 10¹⁷ to 10²¹ per cm³ that give the coefficient the carriers' own sign, and leave the Fermi level within 0.5 eV of the gap.", "Doping only moves the Fermi level in the static crystal's bands, which is crude at 10²¹ per cm³. Phonon drag and polarons are left out, and whether the crystal can be so doped or so heated isn't calculated.", "The remaining notes are on the crystal's structure and ground state.", "The gap in r²SCAN is typically 20 to 30% too narrow, by our tests."], "structure": {"cell": {"a": 11.625, "b": 6.636, "c": 7.375, "beta": 120.89}, "sites": [["Ga", "4a", 0, 0.0615, 0], ["Ga", "4a", 0.1574, 0.3972, 0.4925], ["Se", "4a", 0.0217, 0.4161, 0.1071], ["Se", "4a", 0.3595, 0.3997, 0.1147], ["S", "4a", 0.1965, 0.0894, 0.6265]], "relaxed_in": "r²SCAN", "starting_structure": "a calculated one from the Open Quantum Materials Database"}, "values": {"net_doping_per_cm3": [1e+18, 1e+19, 1e+20, 1e+21], "seebeck_coefficient_microvolt_per_K": {"300 K": [546, 350, 172, 61], "600 K": [657, 460, 268, 110], "900 K": [717, 519, 324, 145]}, "seebeck_coefficient_with_scattering_by_density_of_states_microvolt_per_K": {"300 K": [468, 273, 104, 10], "600 K": [576, 378, 189, 45], "900 K": [641, 443, 249, 83]}, "seebeck_coefficient_by_axis_microvolt_per_K": {"best conducting": {"300 K": [540, 344, 166, 61], "600 K": [653, 455, 264, 108], "900 K": [711, 512, 317, 136]}, "second": {"300 K": [555, 358, 176, 49], "600 K": [653, 456, 262, 99], "900 K": [714, 516, 320, 145]}, "third": {"300 K": [579, 384, 205, 80], "600 K": [698, 500, 307, 140], "900 K": [760, 562, 366, 183]}}, "conductivity_over_relaxation_time_1e18_per_ohm_m_s": {"300 K": [0.025, 0.24, 2.2, 14], "600 K": [0.018, 0.18, 1.7, 13], "900 K": [0.014, 0.14, 1.3, 11]}, "conductivity_over_relaxation_time_by_axis_1e18_per_ohm_m_s": {"best conducting": {"300 K": [0.053, 0.52, 4.6, 28], "600 K": [0.037, 0.36, 3.4, 25], "900 K": [0.028, 0.28, 2.7, 21]}, "second": {"300 K": [0.016, 0.16, 1.4, 9.1], "600 K": [0.012, 0.11, 1.1, 7.7], "900 K": [0.0087, 0.087, 0.84, 6.7]}, "third": {"300 K": [0.0053, 0.053, 0.53, 5.2], "600 K": [0.0052, 0.052, 0.52, 4.9], "900 K": [0.0049, 0.049, 0.49, 4.6]}}, "fermi_level_below_the_valence_band_top_eV": {"300 K": [-0.1, -0.04, 0.03, 0.17], "600 K": [-0.27, -0.15, -0.02, 0.14], "900 K": [-0.47, -0.29, -0.1, 0.11]}, "conductivity_mass_in_electron_masses": {"300 K": [1.1, 1.2, 1.3, 2.0], "600 K": [1.6, 1.6, 1.7, 2.2], "900 K": [2.1, 2.1, 2.1, 2.6]}, "seebeck_mass_in_electron_masses": {"300 K": [1.5, 1.5, 1.6, 2.1], "600 K": [1.8, 1.8, 1.8, 2.0], "900 K": [1.9, 1.9, 1.9, 1.9]}, "highest_power_factor_over_relaxation_time_1e10_W_per_m_K2_s": {"300 K": 6.7, "600 K": 17, "900 K": 23}, "doping_at_that_power_factor_per_cm3": {"300 K": 2e+20, "600 K": 5e+20, "900 K": 7e+20}, "seebeck_coefficient_at_that_power_factor_microvolt_per_K": {"300 K": 138, "600 K": 151, "900 K": 169}, "gap_of_these_bands_eV": 2.02}, "ground_state": {"method": "r²SCAN", "program": "dft", "energy_above_hull_meV_per_atom": 4, "magnetic_order": "none"}, "notes_on_the_results": {"notes": ["The bands have a gap of 2.02 eV, against a gap of 2.04 eV without spin–orbit coupling.", "Within 0.3 eV of their top, the valence bands have maxima at Γ (one valley) and at Γ (one valley, 0.21 eV lower)."]}, "run_times": {"this_property": ["r²SCAN+SOC single point with band energies, 4 runs (10 atoms, 36 k-points): from 12 s (bands at 5 k-points) to 51 s (bands at 119 k-points) on 16 vCPUs (AMD EPYC), summing to 2.0 min.", "BoltzTraP2, band interpolation and Boltzmann transport (10 atoms, 18 bands, 212 irreducible k-points): 24 s on 4 vCPUs (AMD EPYC).", "BoltzTraP2, band interpolation and search for valleys (10 atoms, 18 bands, 212 irreducible k-points): 14 s on 4 vCPUs (AMD EPYC).", "Together these used 35 vCPU-minutes."]}}